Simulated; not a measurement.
{"material": "amorphous Ga₅₀In₄₃Zn₇ oxide", "nominal_atomic_percent": {"Ga": 20.28, "In": 17.44, "O": 59.43, "Zn": 2.84}, "how_its_cells_were_made": "The learned potential PET-MAD-S 1.6 cooled 6 melts of about 101 atoms (starting temperature 3100 to 3700 K) at 68 to 81 K/ps, with its pressure corrected to DFT's, to 45% of their starting temperature, and then to 300 K in a few ps. VASP, in r²SCAN+rVV10 without spin, then relaxed each glass's atoms and volume at 0 K. Springs kept the hot anions from pairing. So fast a quench leaves more disorder than a real glass has, and the composition may really crystallise or unmix.", "cell": "Number 1 of 6. One cell's values scatter about the glass's.", "atoms_in_the_cell": {"Ga": 20, "In": 18, "O": 60, "Zn": 3}, "structure": {"method": "A learned potential's quench, last relaxed in r²SCAN+rVV10 by our DFT code.", "cubic_cell_side_angstrom": 10.82, "positions_angstrom": {"Ga": [[6.75, 9.2, 5.57], [0.42, 9.39, 9.88], [5.25, 6.3, 5.37], [3.76, 0.79, 2.69], [4.81, 3.73, 3.68], [2.68, 3.83, 8.45], [10.05, 3.7, 0.8], [1.13, 1.33, 1.47], [5.24, 1.56, 5.83], [2.45, 6.51, 10.31], [4.23, 1.57, 10.23], [4.15, 7.81, 7.6], [2.86, 10.78, 8.16], [8.5, 5.53, 9.33], [2.16, 6.49, 5.19], [0.52, 3.63, 5.78], [2.34, 4.09, 1.85], [2.03, 1.17, 5.78], [9.05, 8.14, 3.48], [5.94, 10.38, 8.14]], "In": [[6.47, 9.63, 2.28], [1.15, 8.73, 2.58], [10.25, 5.19, 3.6], [7.64, 2.35, 2.24], [0.85, 9.34, 6.21], [5.18, 4.51, 10.37], [0.44, 6.72, 8.1], [7.58, 2.33, 9.39], [9.71, 7.27, 0.6], [0.32, 1.86, 8.85], [8.5, 2.4, 6.16], [7.18, 5.73, 2.42], [3.47, 9.56, 0.4], [4.11, 6.74, 2.19], [9.02, 10.18, 7.88], [9.88, 0.57, 4.15], [6.1, 7.63, 10.12], [8.41, 6.61, 6.35]], "O": [[10.47, 9.26, 0.82], [4.58, 1.91, 4.08], [2.66, 7.68, 3.84], [3.94, 7.26, 9.44], [3.61, 1.34, 6.68], [7.42, 0.23, 8.92], [4.4, 4.32, 8.45], [5.16, 4.41, 5.3], [0.56, 4.3, 2.01], [9.5, 5.73, 7.8], [8.65, 6.52, 4.33], [3.17, 4.99, 0.41], [4.67, 10.1, 3.31], [9.52, 0.47, 6.21], [1.3, 3.21, 7.36], [4.48, 0.1, 9.08], [8.02, 7.72, 1.91], [8.78, 4.37, 2.32], [10.46, 9.31, 4.09], [2.1, 10.53, 1.93], [5.67, 6.65, 3.55], [2.73, 2.19, 9.38], [8.14, 1.76, 4.17], [5.73, 2.53, 10.42], [8.14, 7.29, 9.86], [10.58, 7.1, 2.58], [1.81, 5.4, 8.9], [5.78, 8.57, 8.28], [2.92, 9.13, 7.23], [8.16, 8.67, 6.64], [2.62, 7.7, 1.1], [0.74, 7.27, 6.1], [5.28, 8.65, 0.9], [10.31, 1.08, 2.2], [7.57, 0.33, 1.52], [10.67, 8.86, 8.07], [7.06, 4.46, 9.15], [0.53, 2.44, 0.06], [7.65, 9.36, 3.99], [5.17, 8.25, 5.65], [2.09, 10.16, 9.82], [3.58, 6.42, 6.38], [3.48, 4.87, 3.06], [4.39, 0.58, 0.94], [5.82, 6.05, 0.74], [6.03, 10.75, 6.31], [9.25, 2.57, 8.16], [9.77, 5.26, 10.63], [9.6, 4.08, 5.44], [0.75, 7.46, 10.07], [10.1, 0.12, 9.63], [6.51, 2.48, 6.86], [2.6, 2.27, 2.13], [2.11, 10.37, 4.86], [6.49, 6.1, 6.76], [1.22, 0.46, 7.39], [1.26, 4.96, 4.74], [6.11, 3.78, 2.39], [0.75, 2.04, 4.83], [8.64, 2.52, 0.37]], "Zn": [[9.29, 0.23, 0.66], [3.71, 9.21, 4.75], [5.88, 4.3, 7.23]]}}, "density": {"method": "The volume that VASP's r²SCAN+rVV10 gave after the learned potential's quench.", "known_error": "It was 4% from the measured density (root mean square) in 45 oxide glasses and dense films.", "g_per_cm3": 6.05}, "thermal_conductivity": {"method": "Calculated by the harmonic theory of Allen and Feldman, in r²SCAN+rVV10 without spin, by our plane-wave PAW DFT code. That relaxed the cell's atoms again at its volume, to 0.003 eV/Å, and found its force constants by perturbation theory, at 500 eV and Γ. They were interpolated to 4×4×4 wavevectors, with the long-ranged forces of the Born charges. A mode's diffusivity sums its couplings to the others by the heat flux, and we gave that sum's delta function a Gaussian's standard deviation of 1 meV, which is four spacings of the lower half of the modes. The modes have Bose–Einstein statistics, and the structure is frozen at every temperature. Anharmonicity, the long free paths of sound waves, any electrons' heat and a film's interfaces are left out.", "known_error": "It usually reads low, and it failed its check on films. For about 55 bulk oxide glasses at room temperature, it gave a median 0.8 of the measured value, and 0.65 to 1.1 for eight in ten. About a quarter of those were measured as diffusivities, which we multiplied by our own heat capacities. For 19 oxide and nitride films the median was 0.8 too, but that range was 0.5 to 1.6, and it predicted the changes between one laboratory's films no better than assuming none. In–Zn and In–Ga–Zn oxides read 0.45 to 0.75, and no oxide of Hf or Zr could be checked. Other temperatures are nearly unchecked, and the cold values can be much lower still, as Si₃N₄'s was at 100 K.", "at_300_k_w_per_m_k": 0.782, "along_x_y_and_z_at_300_k_w_per_m_k": [0.759, 0.791, 0.796], "by_temperature_w_per_m_k": {"100 K": 0.453, "150 K": 0.587, "200 K": 0.677, "250 K": 0.739, "300 K": 0.782, "400 K": 0.835, "500 K": 0.863, "600 K": 0.88}}, "dielectric_response": {"method": "Perturbation theory in r²SCAN+rVV10 by our DFT code, on a shifted 2×2×2 mesh, with the ions' part from the harmonic modes at Γ. One soft mode can dominate that part in a cell.", "known_error": "These weren't themselves checked against measurements. In 356 oxide cells both constants were a median 2% above those of a method in VASP, whose static constant erred by about 25% against measured oxides. That one was 1.6 to 1.8 times too high for five of nine films with much La or Zr, and only 0.4 to 0.6 of the four highest measured constants, those of Nb₂O₅, SrTa₂O₆, LaLuO₃ and a bismuth borate.", "electronic_dielectric_constant": 4.06, "static_dielectric_constant": 13.9, "mean_born_charges_e": {"Ga": 2.91, "In": 3.24, "O": -2.05, "Zn": 2.19}}, "run_times": ["r²SCAN+rVV10 relaxation, perturbation theory with a field and Allen–Feldman sums in our DFT code (101 atoms): 589 s on 16 vCPUs (AMD EPYC)."]}